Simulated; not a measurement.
{"formula": "CuInCr4Se8", "space_group": "F-43m", "property": "band gap", "method": {"name": "HSE06, without phonons or spin–orbit coupling", "program": "dft", "known_error": "In our tests on 44 magnetic insulators of 3d metals, HSE06 missed the measured gap, mostly an edge of absorption, by 0.7 eV on average, and was usually too wide."}, "notes": ["The least direct gap is taken within one spin.", "HSE06 can open a false gap in a magnetic chalcogenide, pnictide or intermetallic compound of V, Cr, Fe, Co or Ni that is really a metal, or make a real gap far too wide: in one of our tests three times the measured one.", "HSE06 with spin–orbit coupling isn't set up here for magnets.", "Spin–orbit coupling, which is left out, may change this gap.", "The remaining notes are on the crystal's structure and ground state.", "r²SCAN can choose the wrong magnetic order, or give one to a crystal that really has none."], "caution": "The crystal's structure or ground state is in some doubt; see the notes after the results.", "structure": {"cell": {"a": 10.636}, "sites": [["Cu", "4a", 0, 0, 0], ["In", "4c", 0.25, 0.25, 0.25], ["Cr", "16e", 0.6294, 0.6294, 0.6294], ["Se", "16e", 0.3892, 0.3892, 0.3892], ["Se", "16e", 0.8667, 0.8667, 0.8667]], "relaxed_in": "r²SCAN", "starting_structure": "a calculated one from the Materials Project"}, "values": {"band_gap_eV": 0.56, "gap_type": "between opposite spins", "valence_top_at": "Γ", "conduction_bottom_at": "Γ", "least_direct_gap_eV": 0.72, "least_direct_gap_at": "Γ", "band_gap_with_spin_orbit_eV": null}, "ground_state": {"method": "r²SCAN", "program": "dft", "energy_above_hull_meV_per_atom": 0, "band_gap_eV": 0.13, "magnetic_order": "ferromagnetic"}, "notes_on_the_results": {"notes": ["The valence top is in the majority spin, and the conduction bottom in the other.", "The remaining notes are on the crystal's structure and ground state.", "Calculated moments can open a gap as narrow as this crystal's in one that is really a metal, as r²SCAN's do in TaSe₂, though a real gap may also be wider."]}, "run_times": {"this_property": ["HSE06 single point with band energies, 3 runs (14 atoms, 3×3×3 k-mesh, bands at 2 k-points, spin-polarised): 67 to 93 s each on 16 vCPUs (AMD EPYC), summing to 4.0 min.", "PBEsol+U single point, 6 runs (14 atoms, 2×2×2 k-mesh, spin-polarised): 8 to 29 s each on 4 vCPUs, summing to 2.2 min.", "PBEsol+U search for the lowest filling of the orbitals (14 atoms, 2×2×2 k-mesh, spin-polarised, light settings): 10 s on 4 vCPUs (Intel Xeon).", "Together these used 74 vCPU-minutes."]}}